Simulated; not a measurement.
{"film": "CoSi2", "face": "CoSi₂(110)", "precursor": "CoCl2", "co_reactants": ["SiH4", "H2"], "about": "A calculated cycle of thermal atomic layer deposition (ALD), in growth on one face of the film itself, so it says nothing of nucleation on another material. Its values are calculated, and use a measurement only where they say so. The precursor and the process may never have been tried, and volatility wasn't calculated. * marks an adsorbed species, (g) a gas and (s) a solid. Formulas show which atoms are joined, and no multiple bonds.", "caveat": "In rev-vdW-DF2's tests of this slab with Cl, CO and an adatom, a finer k-mesh than the energies' moved an energy of adsorption by up to 0.03 eV (1.8%), a wider cell (where the site was the same) by 0.02 eV (1.3%), and more held layers by 0.03 eV (1.8%), where the percentages are of those energies' mean size.", "series": ["Thermal ALD on CoSi₂(110) with SiH4 and then H2, in which the metal's precursor changes", "Thermal ALD on CoSi₂(110) from CoCl2, in which the co-reactant changes", "Thermal ALD from CoCl2 and SiH4 and then H2, in which the film or its face changes"], "conditions": "CoCl2 at 10 Pa for 2 s, then SiH4 at 100 Pa for 10 s, then H2 at 100 Pa for 10 s, each followed by 5 s in vacuum. Single CoCl2 units are in equilibrium with larger molecules, which are taken to land as such units with no barrier.", "method": {"slab": "The slab was cut from the crystal at rev-vdW-DF2's lattice (a = 5.349 Å), and is 7.6 Å thick, with its lowest 60% of atoms held and Co and Si outermost. In rev-vdW-DF2 its surface energy is 16% above that of the lowest face that was tried, (111), at chemical potentials midway between those of the film's equilibria with its two neighbouring solids.", "dft": "Plane-wave PAW DFT in our DFT code. Each adsorbed fragment and each step was calculated alone on a slab about 11 to 14 Å wide. Learned potentials proposed poses and paths, and rev-vdW-DF2 gave the structures and the adsorbates' harmonic vibrations. r²SCAN+rVV10, optB88-vdW and RPBE are single points on those. optB88-vdW is close kin to rev-vdW-DF2, so their agreement shows little. RPBE has no dispersion, and can leave a molecule unbound on those structures, which acts as a false barrier to its landing, so its kinetics means little for bulky precursors.", "network": "The steps were listed by rule: the loss of each ligand, the scissions of small fragments, chosen transfers of H and of ligands, and the ways to volatile products. A step outside that list may be faster. A metal complex or silane that any of our cycles doses is taken only in the pose in which it lands, even where a step makes it on the face. Some have a form that is lower by 0.2 to about 2 eV, so such a step can be far too slow.", "rates": "Harmonic transition-state theory, on the adsorbates' own modes less a saddle's lowest, with those under 50 cm⁻¹ raised to that, and ideal gases with their full entropy. There's no tunnelling, and equivalent paths count once. Diffusion and a molecule's landing in its adsorbed state are assumed to have no barrier. An atom joins or leaves a solid, with no barrier, as a bare adatom. On a flat face a lone one usually lies well above the solid, so the last ligand may leave more easily at a real step or island. A metal atom can also do so with one of the face's O, as at a kink, and in a further run with one halogen. Either can give etching, which may or may not be real. Where DFT's layers of a compound film's own elements, or of Al or Zn, gather into islands, atoms also pass straight between those and the solids, which can speed etching as well as growth, though a step's values are a lone adatom's. Other atoms first have to leave theirs.", "simulation": "Our own mean-field rate equations, with 15 sites a nm² and nothing fitted to measurements, ran from the clean face for up to 100 cycles. Residues can go on building up for thousands, so even a growth that isn't marked as still changing may later fall, or stop. By-products never return, one with a metal, Si or B but no C or H leaves no faster than its vapour pressure in that functional allows (where it isn't also a reactant, and the calculated solids and 100 Pa of O2 can make it up; RPBE's is often many powers of ten above the others', and can give false etching), and the face keeps its structure. In a cycle, residues stay on top and block the face, and a solid that their chemical potentials favour is only noted. The precursor was also run by itself, on the steps that all its cycles on this face share, and once more with its metal's carbides, nitrides, oxides and phosphides free to grow and one atomic layer of the film within reach. Any carbon of its own can also become graphite, with no barrier, in a third such run, and in no other. In those three its own O, and its N except on a nitride, are crowded as its other fragments are. No other solid has a surface of its own, so the model can miss the growth of an oxide that ends a real window. The cycles ended sooner only where they repeated exactly, or were very slow to integrate. Any others are marked as still changing if their deposit varied by over 5% plus 0.005 atoms a nm² in the last 30, unless they swing. A swing's mean can depend on the time steps. The metal and each calculated compound of the film's two elements can grow, with no barrier to nucleation or to mixing, though a bare metal atom reaches a compound only through its pure solid, and one atomic layer of the earlier film can react in each cycle, or in the whole of a reactant's run by itself. Many windows rest on that depth. Si or B that nothing takes up stays adsorbed, so its dose limits itself by assumption. Bare foreign adatoms that are under 1e-20 a site name no solid, unless the face also holds islands of them, or bare carbon chains.", "crowding": "A fragment's binding weakens as in DFT's layers of it, or of one with the same two or more atoms other than H, and steeply beyond the densest, which a small cell can make too sharp for a large ligand. Any other, and NH3, is raised by the layer's spreading pressure times its van der Waals footprint, and if it's volatile by at most its binding. Any attraction in DFT's layers is left out, unless single atoms gather into islands. A gas with a calculated vapour pressure counts as volatile above 1e-4 Pa, a sharp switch that can itself start or stop the growth. Only this cycle's own layers lend their curves, so another cycle on this face may crowd the same fragment differently. A molecule that may lie on top of the layer takes almost no room, so one that evaporates slowly can pile up past a layer. A metal complex's saddle is raised as its reactants are, and any other by the mean of its two sides. There are no hydrogen bonds between unlike species, so NH3 and H2O are hindered too much. In 5678 of our rev-vdW-DF2 calculations of a fragment or a saddle in a layer of another, made after this rule was chosen, the mean rise was 0.52 eV, and 0.80 eV by this rule, whose mean error was 0.50 eV (77% of the rises' mean size). 40% of those layers were of O, CO, Cl or F, and 75% on pure metals. A full layer can jam, since a step's products need their whole size in it, which can give a false lack of growth. Growth can be very sensitive to those sizes: making one residue 7% smaller cut one cycle's a hundredfold, and giving fragments that differ only in H their own sizes, in place of one, moved some onsets by over 200 K, in several functionals alike. The model also assumes that H crowds only H, that bare metal atoms crowd only each other, that a co-reactant's own O, N, halogen, Si, B, Al or Zn species crowd only each other (but for O beside a halide or oxide precursor), and that all the rest crowd each other. In DFT's layers those groups do crowd each other. The assumption stands in for a real layer's defects and for reactions on top of it, so the groups' amounts can add up to more than a real face holds. One further run has a single group."}, "checks_against_measurements": ["This model missed our pass mark against published processes (70% of each outcome right, and temperatures within 50 K, better than guessing their median and 75% in order). So did an earlier version, whose cases guided its changes. It ran at its own doses, on flat faces, and is fitted to no case, but wasn't built blind to any. Growth counted, self-limited or not, at any temperature that the paper tried, unless one foreign solid stayed favoured. The figures are rev-vdW-DF2's. Its new cases are too few for a pass. Of 6 processes that grew the metal, it grew it in 3, but all of those are just old cases with one more dose. In 6 that grew an oxide or a nitride, it grew no metal, but nothing else either. For 7 precursors, its temperatures of decomposition were a mean 219 K from the published ones (42% of the absolute temperature; +162 K with its sign), or 120 K (23%; +40 K) if their carbon can become graphite, against 85 K for guessing their median. Many of the published ones are only upper bounds, and one is disputed. On the old cases, which are no test of the changes, it grew the metal in 19 of the 24 that did (RPBE in 4, and rev-vdW-DF2 in 2 if every adsorbate crowds every other), and wrongly in 3 of the 11 that didn't. It was off by 78 K (16%; +58 K) in 18 lowest reported temperatures of growth, against 47 K for guessing, and by 267 K (50%; +255 K) in 8 of decomposition, or 126 K (24%; +37 K) with graphite, against 86 K. Temperatures outside 50 to 650 °C count as those ends, and without graphite 9 of the 15 precursors didn't decompose below 650 °C. Most of the processes that grew the metal burn the ligands of Ru, Rh or Ir, and none confirms the model's growth from a chloride, or of a silicide or an aluminide.", "The model also missed our pass mark on published processes for Co, Cu, Ni, Pt, W and four nitrides, with no silicide or aluminide among them. They were listed beforehand, but the model was then changed after runs on closely related cycles, and a few weren't calculated. In rev-vdW-DF2 it grew the metal in 13 of 15 that did (7 if every adsorbate crowds every other, and 4 in RPBE), though two of those were only a Cu precursor's own decomposition. The count stayed at 13 until more of nitrogen's steps were added, which made it 14, but that came after these results had been seen, so the gain is no test. It grew the metal in just 2 of 12 more that had been set aside as poorer tests. It grew a conducting nitride in 2 of 10 that did, and only from 450 °C. Of 28 that gave an oxide, another nitride or nothing, it wrongly grew the conductor in 11 (4 with that crowding), and nothing in 14. With O₂ or O₃ as the only co-reactant, all 12 processes of Co, Cu, Ni and W really gave oxides, but it gave the metal in 7. It was off by a mean 122 K (23% of the absolute temperature; +89 K with its sign) in 11 lowest reported temperatures of growth, most of all on the nitrides, against 79 K for guessing their median. In 11 temperatures of decomposition, many only bounds and none on Cu or Ni, it was off by 264 K (51%; +264 K), or 135 K (26%; +84 K) with graphite, against 66 K. Those figures count as 650 °C the 2 that didn't grow below that, and the 7 that didn't decompose (1 with graphite).", "Against the tabulated enthalpies of 26 whole reactions of 12 precursors (halides, carbonyls and RuO₄), for each molecule of precursor, the mean absolute error was 1.57 eV (47% of the mean size) in rev-vdW-DF2, 1.59 (47%) in r²SCAN+rVV10, 1.94 (57%) in optB88-vdW and 1.76 (52%) in RPBE. Every one was too far uphill in every method, so the methods' spread doesn't show this error. VASP repeated three of them in all but RPBE, and was a further 0.05 to 0.36 eV uphill (2% to 13% of the error). In rev-vdW-DF2, 93 differences between them of over 0.3 eV (5.1 on average) were 15% off, and 95% had the right sign. So rev-vdW-DF2 missed our pass mark (0.5 eV and 15%). For 3 that burn two precursors' ligands, the mean absolute error was 5.53 eV (8.9% of the mean size) in rev-vdW-DF2, 4.46 (7.1%) in r²SCAN+rVV10, 5.67 (9.1%) in optB88-vdW and 4.88 (7.8%) in RPBE. So rev-vdW-DF2 missed our pass mark (the same).", "Against 15 barriers of small molecules on Ru, Rh, Ir and NiAl, derived from measurements (three are those of functionals that match molecular beams, one of them RPBE), the mean absolute error was 0.41 eV (46% of the mean size) in rev-vdW-DF2, 0.50 (55%) in r²SCAN+rVV10, 0.35 (39%) in optB88-vdW and 0.16 (18%) in RPBE. On average rev-vdW-DF2 put the 7 from the gas 0.56 eV (77%) too low, the 5 splittings on the surface 0.29 eV (31%) too low and the 3 recombinations 0.28 eV (22%) too high. In rev-vdW-DF2, 29 differences between them of over 0.2 eV (0.87 on average) were 58% off, and 86% had the right sign. So rev-vdW-DF2 missed our pass mark (0.2 eV and 25%, with differences under 50% off and 85% right in sign). RPBE met it. Trends between faces are barely tested. No measured case had a halogen, a precursor or a large ligand, or was on Mo or a silicide.", "Against 9 binding energies of H, O and small molecules on Ru, Rh and Ir, derived from measurements, the mean absolute error was 0.33 eV (29% of the mean size) in rev-vdW-DF2, 0.49 (43%) in r²SCAN+rVV10, 0.33 (29%) in optB88-vdW and 0.29 (25%) in RPBE. In rev-vdW-DF2, all of them were too strong. RPBE's error is mostly that of NH₃ and two alkanes, which it binds too weakly or not at all. In rev-vdW-DF2, 7 differences between them of over 0.2 eV (0.61 on average) were 25% off, and 100% had the right sign. So rev-vdW-DF2 missed our pass mark (0.2 eV and 25%, with differences under 50% off and 85% right in sign). Trends between faces are barely tested. No measured case had a halogen, a precursor or a large ligand, or was on Mo or a compound."], "this_network": {"fragments": 23, "steps": {"with a saddle": 28, "with no saddle on their lowest proposed path": 1, "with an estimated top": 1, "dropped, since a fragment of theirs falls apart by itself": 2}, "layers": 7}, "how_steps_are_given": "Each functional's list is the reaction energy and the barrier (electronic, in eV), and log10 of the rate constant per second at 200, 300 and 400 °C. All are for the bare face, and count from reactants that lie apart, so crowding changes them. A rate is the constant times each reactant's coverage, and a landing's is for one site at its dose's pressure. The bonds and the prefactor are rev-vdW-DF2's, and the prefactor goes with the electronic barrier at 300 °C. The lists of fastest steps rank only scissions, chosen transfers and desorption, and not additions or most other reverse steps, which may be faster.", "cycle": {"simulation": "rev-vdW-DF2's at 125 °C", "outcome": "self-limited growth; a dose converts or removes nearly all of the main solid within reach, so the amounts may depend on that assumed depth", "its last cycle's balance for each Co atom, to two figures, without traces but with side reactions, which an endless supply of gas can make huge": "0.43 [CoCl2]2(g) + 0.13 CoCl2(g) + 2.5 SiH4(g) → CoSi2(s) + 0.47 SiCl4(g) + 0.051 SiCl2(g) + 5 H2(g)", "route": "One closed route along that cycle's net flows, for one unit of CoSi2. Others run beside it, so its net reaction needn't be the balance. On balance this route takes up no H2.", "net": {"reaction": "1/2 [CoCl2]2(g) + 5/2 SiH4(g) → CoSi2(s) + 1/2 SiCl4(g) + 5 H2(g)", "electronic energy, and free energy at 200, 300 and 400 °C with each gas at 1 bar, in eV": {"rev-vdW-DF2": [-4.09, -5.15, -5.34, -5.55], "r²SCAN+rVV10": [-3.48, -4.54, -4.73, -4.94], "optB88-vdW": [-3.64, -4.69, -4.89, -5.09], "RPBE": [-3.03, -4.09, -4.28, -4.49]}, "agreement": "The functionals agree on the sign at 300 °C, where they differ by up to 1.06 eV, or 22% of its mean size.", "by_other_methods": {"about": "Enthalpy at 298 K, partly from measurement. The gases and the solid's free atoms are in each method, in Gaussians, with rev-vdW-DF2's vibrations. The atoms condense by their elements' measured enthalpies of sublimation (CRC Handbook, 2000), and a compound forms from its elements in rev-vdW-DF2. It has no spin–orbit coupling, whose lowering of a heavy atom would put deposition further downhill. No rate or simulation uses it. Against the tabulated enthalpies of 12 reductions of gaseous halides and oxides by H₂, the mean absolute error was 0.46 eV (20% of the mean size) in ωB97M-V, 0.55 (23%) in ωB97M(2) and 0.35 (15%) in CCSD(T). So ωB97M-V missed our pass mark (0.5 eV and 15%). On the 26 reactions by which the slabs' methods were checked, the mean absolute error was 0.72 eV (21% of the mean size) in ωB97M-V, 0.85 (25%) in ωB97M(2) and 0.32 (9.4%) in CCSD(T). On the 3 that burn ligands, the mean absolute error was 1.68 eV (2.7% of the mean size) in ωB97M-V, 1.68 (2.7%) in ωB97M(2) and 0.32 (2.1%) in CCSD(T) (on the 1 that gave a value). No scored case had Rh or Ir. The double hybrid ωB97M(2) can break down on Ni and Co complexes: it gives 4.0 eV for Ni(CO)4 → Ni + 4 CO, over twice CCSD(T)'s 1.9. No scored case had Co.", "enthalpy_at_25_°C_eV": {"ωB97M-V": -3.58, "ωB97M(2)": -3.5}}}, "doses": [{"dose": "CoCl2", "sum": "2/3 CoSi2(s) + 1/2 [CoCl2]2(g) → 5/6 Co2Si(s) + 1/2 SiCl4(g)", "steps": [{"step": "[CoCl2]2(g) → 2 CoCl2*", "times": "1/2", "rev-vdW-DF2": [-5.48, 0.0, 3.7, 3.6, 3.3], "r²SCAN+rVV10": [-4.46, 0.0, 3.7, 3.5, 2.7], "optB88-vdW": [-5.31, 0.0, 3.7, 3.6, 3.1], "RPBE": [-3.5, 0.0, 3.1, 1.4, 0.1]}, {"step": "CoCl2* → CoCl* + Cl*", "rev-vdW-DF2": [-0.86, 0.24, 11.1, 11.6, 11.9], "r²SCAN+rVV10": [-1.0, 0.1, 12.6, 12.8, 12.9], "optB88-vdW": [-0.68, 0.35, 10.0, 10.6, 11.1], "RPBE": [-0.76, 0.34, 10.1, 10.7, 11.2], "bonds_at_the_saddle": "Co–Cl 2.44 Å", "log10_prefactor": 13.7}, {"step": "CoCl* → Co* + Cl*", "rev-vdW-DF2": [-0.51, 0.05, 11.8, 11.8, 11.9], "r²SCAN+rVV10": [-0.54, 0.11, 11.1, 11.3, 11.4], "optB88-vdW": [-0.54, 0.0, 12.3, 12.3, 12.3], "RPBE": [-0.55, 0.0, 12.5, 12.5, 12.4], "bonds_at_the_saddle": "Co–Cl 2.80 Å", "log10_prefactor": 12.3}, {"step": "Co* → Co(s)", "reaction_energy_eV": {"rev-vdW-DF2": 1.18, "r²SCAN+rVV10": 1.08, "optB88-vdW": 1.07, "RPBE": 1.26}}, {"step": "SiCl4* → SiCl4(g)", "times": "1/2", "rev-vdW-DF2": [0.42, 0.42, 11.8, 12.4, 12.7], "r²SCAN+rVV10": [0.51, 0.51, 10.9, 11.6, 12.1], "optB88-vdW": [0.53, 0.53, 10.6, 11.4, 11.9], "RPBE": [-0.26, 0.0, 13.0, 13.1, 13.1], "log10_prefactor": 16.1}, {"step": "SiCl3* + Cl* → SiCl4*", "times": "1/2", "rev-vdW-DF2": [0.99, 1.46, -3.2, -0.5, 1.4], "r²SCAN+rVV10": [1.09, 1.69, -5.7, -2.5, -0.3], "optB88-vdW": [0.89, 1.39, -2.5, 0.1, 1.9], "RPBE": [0.53, 1.34, -1.9, 0.6, 2.3], "bonds_at_the_saddle": "Si–Cl 2.06 Å", "log10_prefactor": 12.3}, {"step": "SiCl2* + Cl* → SiCl3*", "times": "1/2", "rev-vdW-DF2": [0.01, 0.16, 10.7, 11.0, 11.2], "r²SCAN+rVV10": [0.1, 0.22, 10.1, 10.5, 10.8], "optB88-vdW": [0.0, 0.18, 10.6, 10.9, 11.1], "RPBE": [-0.01, 0.16, 10.8, 11.1, 11.3], "bonds_at_the_saddle": "Cl–Si 2.56 Å", "log10_prefactor": 12.5}, {"step": "SiCl* + Cl* → SiCl2*", "times": "1/2", "rev-vdW-DF2": [0.48, 0.82, 4.3, 5.8, 6.9], "r²SCAN+rVV10": [0.7, 1.01, 2.3, 4.2, 5.5], "optB88-vdW": [0.32, 0.79, 4.6, 6.1, 7.1], "RPBE": [0.48, 0.82, 4.3, 5.8, 6.9], "bonds_at_the_saddle": "Si–Cl 2.61 Å", "log10_prefactor": 13.1}, {"step": "CoSi2(s) → CoSi(s) + Si*", "times": "5/3", "reaction_energy_eV": {"rev-vdW-DF2": 0.18, "r²SCAN+rVV10": 0.16, "optB88-vdW": 0.19, "RPBE": 0.08}}, {"step": "2 CoSi(s) → Co2Si(s) + Si*", "times": "5/6", "reaction_energy_eV": {"rev-vdW-DF2": 1.03, "r²SCAN+rVV10": 0.91, "optB88-vdW": 0.87, "RPBE": 0.94}}, {"step": "1/2 Co(s) + Si* → 1/2 CoSi2(s)", "times": "2", "reaction_energy_eV": {"rev-vdW-DF2": -0.68, "r²SCAN+rVV10": -0.55, "optB88-vdW": -0.61, "RPBE": -0.56}}, {"step": "Cl* + Si* → SiCl*", "times": "1/2", "rev-vdW-DF2": [-0.43, 0.52, 7.6, 8.6, 9.2], "r²SCAN+rVV10": [-0.47, 0.76, 5.0, 6.4, 7.4], "optB88-vdW": [-0.31, 0.54, 7.4, 8.4, 9.1], "RPBE": [-0.6, 0.61, 6.7, 7.8, 8.6], "bonds_at_the_saddle": "Si–Cl 2.77 Å", "log10_prefactor": 13.1}]}, {"dose": "SiH4", "sum": "5/6 Co2Si(s) + 5/2 SiH4(g) → 5/3 CoSi2(s) + 5 H2(g)", "steps": [{"step": "SiH4(g) → SiH3* + H*", "times": "5/2", "note": "No minimum was found for SiH4*, whose pieces stand for it.", "rev-vdW-DF2": [-1.28, 0.0, 5.2, 5.1, 5.1], "r²SCAN+rVV10": [-1.64, 0.0, 5.2, 5.1, 5.1], "optB88-vdW": [-1.17, 0.0, 5.2, 5.1, 5.1], "RPBE": [-0.72, 0.0, 5.2, 5.1, 5.1]}, {"step": "SiH3* → SiH2* + H*", "times": "5/2", "rev-vdW-DF2": [0.03, 0.17, 11.9, 12.2, 12.4], "r²SCAN+rVV10": [-0.13, 0.16, 12.1, 12.3, 12.5], "optB88-vdW": [0.15, 0.2, 11.6, 11.9, 12.2], "RPBE": [0.06, 0.19, 11.7, 12.0, 12.3], "bonds_at_the_saddle": "Si–H 2.33 Å", "log10_prefactor": 13.7}, {"step": "SiH2* → SiH* + H*", "times": "5/2", "rev-vdW-DF2": [-0.36, 0.02, 12.9, 12.9, 12.9], "r²SCAN+rVV10": [-0.53, 0.0, 13.0, 13.1, 13.1], "optB88-vdW": [-0.28, 0.09, 12.2, 12.3, 12.4], "RPBE": [-0.4, 0.0, 13.0, 13.1, 13.1], "bonds_at_the_saddle": "Si–H 2.02 Å", "log10_prefactor": 13.1}, {"step": "SiH* → Si* + H*", "times": "5/2", "rev-vdW-DF2": [0.36, 0.63, 7.0, 8.1, 8.9], "r²SCAN+rVV10": [0.41, 0.77, 5.5, 6.9, 7.9], "optB88-vdW": [0.27, 0.56, 7.8, 8.8, 9.5], "RPBE": [0.41, 0.68, 6.4, 7.7, 8.5], "bonds_at_the_saddle": "Si–H 2.20 Å", "log10_prefactor": 13.7}, {"step": "Co2Si(s) + Si* → 2 CoSi(s)", "times": "5/6", "reaction_energy_eV": {"rev-vdW-DF2": -1.03, "r²SCAN+rVV10": -0.91, "optB88-vdW": -0.87, "RPBE": -0.94}}, {"step": "CoSi(s) + Si* → CoSi2(s)", "times": "5/3", "reaction_energy_eV": {"rev-vdW-DF2": -0.18, "r²SCAN+rVV10": -0.16, "optB88-vdW": -0.19, "RPBE": -0.08}}, {"step": "2 H* → H2*", "times": "5", "rev-vdW-DF2": [0.13, 0.34, 10.7, 11.4, 11.8], "r²SCAN+rVV10": [0.29, 0.49, 9.2, 10.1, 10.7], "optB88-vdW": [0.09, 0.34, 10.7, 11.4, 11.8], "RPBE": [0.07, 0.31, 11.1, 11.7, 12.1], "bonds_at_the_saddle": "H–H 1.38 Å", "log10_prefactor": 14.4}, {"step": "H2* → H2(g)", "times": "5", "rev-vdW-DF2": [0.39, 0.39, 11.3, 11.8, 12.2], "r²SCAN+rVV10": [0.52, 0.52, 9.9, 10.7, 11.2], "optB88-vdW": [0.36, 0.36, 11.6, 12.1, 12.4], "RPBE": [0.22, 0.22, 13.0, 13.1, 13.1], "log10_prefactor": 15.3}]}]}, "competing_reactions": {"fastest_steps_of_each_reactant_and_ligand": {"CoCl2*": [{"step": "CoCl2* → CoCl* + Cl*", "values": "as above"}, {"step": "CoCl2* + Si* → CoCl* + SiCl*", "note": "Its top is the highest of several saddles.", "rev-vdW-DF2": [-1.29, 0.44, 8.3, 9.1, 9.6], "r²SCAN+rVV10": [-1.47, 0.61, 6.4, 7.5, 8.3], "optB88-vdW": [-1.0, 0.42, 8.5, 9.2, 9.8], "RPBE": [-1.36, 0.44, 8.2, 9.0, 9.6], "bonds_at_the_saddle": "Co–Cl 2.17 Å, Cl–Si 2.92 Å", "log10_prefactor": 12.9}, {"step": "CoCl2* + SiH3* → CoCl* + SiH3Cl*", "note": "In DFT further bonds parted beyond its top.", "rev-vdW-DF2": [0.08, 1.06, 2.0, 3.9, 5.3], "r²SCAN+rVV10": [0.18, 0.87, 4.0, 5.6, 6.7], "optB88-vdW": [0.13, 1.04, 2.2, 4.1, 5.5], "RPBE": [0.0, 1.02, 2.4, 4.3, 5.6], "bonds_at_the_saddle": "Co–Cl 4.35 Å, Cl–Si 2.62 Å", "log10_prefactor": 13.3}, {"step": "CoCl2* → CoCl2(g)", "rev-vdW-DF2": [3.52, 3.52, -18.9, -12.5, -8.1], "r²SCAN+rVV10": [2.94, 2.94, -12.7, -7.4, -3.7], "optB88-vdW": [3.4, 3.4, -17.6, -11.5, -7.2], "RPBE": [2.27, 2.27, -5.7, -1.6, 1.2], "log10_prefactor": 18.4}], "H2*": [{"step": "H2* → 2 H*", "rev-vdW-DF2": [-0.13, 0.21, 12.0, 12.3, 12.5], "r²SCAN+rVV10": [-0.29, 0.2, 12.2, 12.5, 12.7], "optB88-vdW": [-0.09, 0.25, 11.7, 12.0, 12.3], "RPBE": [-0.07, 0.24, 11.8, 12.1, 12.3], "bonds_at_the_saddle": "H–H 1.38 Å", "log10_prefactor": 14.2}, {"step": "H2* → H2(g)", "values": "as above"}, {"step": "H2* + Cl* → HCl* + H*", "rev-vdW-DF2": [0.96, 1.17, 1.2, 3.2, 4.6], "r²SCAN+rVV10": [1.02, 1.33, -0.6, 1.8, 3.4], "optB88-vdW": [0.96, 1.17, 1.2, 3.2, 4.6], "RPBE": [0.85, 1.12, 1.6, 3.6, 5.0], "bonds_at_the_saddle": "H–H 0.97 Å, H–Cl 1.62 Å", "log10_prefactor": 13.5}]}, "the_precursor_alone": {"about": "One dose and purge of the precursor on the clean face at 400 °C, in rev-vdW-DF2's simulation.", "gases_given_off_less_taken_up_per_nm2": {"CoCl2(g)": -14, "Cl2(g)": 14, "[CoCl2]2(g)": -11, "SiCl4(g)": 9.7, "SiCl2(g)": 0.32}, "left_on_each_nm2": {"Co*": 5.0, "CoCl*": 4.9, "Cl*": 0.1}, "doubt": "For its gases to leave at 400 °C, the model's crowding has to weaken their binding: Cl2's by at least 1.6 eV. On a real face they may stay, or react in another way.", "one_of_its_routes": "CoCl2(g) → Co(s) + Cl2(g)", "steps": [{"step": "CoCl2(g) → CoCl2*", "rev-vdW-DF2": [-3.52, 0.0, 1.3, 2.7, 3.5], "r²SCAN+rVV10": [-2.94, 0.0, 2.1, 3.2, 3.7], "optB88-vdW": [-3.4, 0.0, 1.7, 3.0, 3.6], "RPBE": [-2.27, 0.0, 3.7, 3.8, 3.8]}, {"step": "CoCl2* → CoCl* + Cl*", "values": "as above"}, {"step": "CoCl* → Co* + Cl*", "values": "as above"}, {"step": "2 Cl* → Cl2(g)", "note": "No minimum was found for Cl2*, whose pieces stand for it.", "rev-vdW-DF2": [3.93, 3.93, -25.5, -18.3, -13.3], "r²SCAN+rVV10": [4.42, 4.42, -30.7, -22.6, -17.0], "optB88-vdW": [3.95, 3.95, -25.8, -18.6, -13.5], "RPBE": [3.21, 3.21, -17.9, -12.1, -8.0], "log10_prefactor": 16.2}, {"step": "Co* → Co(s)", "values": "as above"}]}, "by_thermodynamics": {"about": "Each reactant's most favourable overall reaction by itself or with the film, whatever its rate, among the calculated solids and this network's gases, by rev-vdW-DF2's free energy at 300 °C.", "CoCl2": {"reaction": "3 CoSi2(s) + [CoCl2]2(g) → 5 CoSi(s) + SiCl4(g)", "electronic energy, and free energy at 200, 300 and 400 °C with each gas at 1 bar, in eV": {"rev-vdW-DF2": [-6.18, -5.7, -5.6, -5.5], "r²SCAN+rVV10": [-4.84, -4.35, -4.26, -4.16], "optB88-vdW": [-5.68, -5.19, -5.1, -5.0], "RPBE": [-5.32, -4.83, -4.74, -4.64]}, "agreement": "The functionals agree on the sign at 300 °C, where they differ by up to 1.34 eV, or 27% of its mean size."}, "SiH4": {"reaction": "SiH4(g) → Si(s) + 2 H2(g)", "electronic energy, and free energy at 200, 300 and 400 °C with each gas at 1 bar, in eV": {"rev-vdW-DF2": [-0.24, -0.74, -0.84, -0.94], "r²SCAN+rVV10": [-0.18, -0.69, -0.78, -0.88], "optB88-vdW": [-0.2, -0.7, -0.8, -0.9], "RPBE": [0.0, -0.51, -0.6, -0.7]}, "agreement": "The functionals agree on the sign at 300 °C, where they differ by up to 0.24 eV, or 32% of its mean size."}, "H2": "none"}, "decomposition_in_the_gas": {"method": "Single points in Gaussian bases in our DFT code, on PBE0-D3(BJ) structures, for the single steps that a search with the learned potential OrbMol-v2 found likeliest. Saddles have transition-state theory's rates, and bonds that break without one a ceiling, from rejoining at every collision. The rates are for 10 Pa of the vapour in 100 Pa of N2, and are forward ones alone, so less is lost where the products rejoin. Surfaces, chains and routes of several steps aren't counted, and can be far faster. Against 5 measured rates of silanes' and aluminium alkyls' eliminations at high pressure, the rates were off by a mean factor of 18.1 in ωB97M-V, 19.8 in PBE0-D3(BJ) and 86.0 in r²SCAN-D4. As free-energy barriers, in ωB97M-V, 8 differences between them of over 0.2 eV (0.68 on average) were 29% off, and 100% had the right sign. So ωB97M-V missed our pass mark (tenfold, with differences under 50% off and 85% right in sign). No transition metal's rate was checked, nor the slowing at low pressure. These rates aren't in the simulation.", "CoCl2": {"fastest_at_400_°C": "CoCl2 → CoCl + Cl", "doubts": ["The splitting of Co2Cl4 isn't counted as decomposition. In ωB97M-V, under 0.1% of the formula units in 10 Pa are single CoCl2 at 100 °C, and 99.2% at 400 °C. The total lacks their reactions with each other, and the oligomers' own channels."], "log10 of a ceiling on the calculated channels' forward rate per second at 200, 300 and 400 °C": {"ωB97M-V": [-34.8, -26.1, -20.5], "PBE0-D3(BJ)": [-35.9, -26.8, -21.1], "r²SCAN-D4": [-36.8, -27.6, -21.7], "ωB97M(2)": [-34.3, -25.6, -20.1], "CCSD(T)": [-36.7, -27.6, -21.9]}}, "SiH4": {"fastest_at_400_°C": "SiH4 → SiH2 + H2", "doubts": ["This molecule is one of the check's. At 837 °C and high pressure, ωB97M-V's rate for single molecules is 7.4 times too slow."], "log10 of the calculated channels' forward rate per second at 200, 300 and 400 °C": {"ωB97M-V": [-13.9, -9.4, -6.3], "PBE0-D3(BJ)": [-14.8, -10.2, -6.9], "r²SCAN-D4": [-15.2, -10.5, -7.2], "ωB97M(2)": [-14.9, -10.2, -7.0], "CCSD(T)": [-14.4, -9.8, -6.7]}}, "H2": {"fastest_at_400_°C": "H2 → 2 H", "log10 of a ceiling on the calculated channels' forward rate per second at 200, 300 and 400 °C": {"ωB97M-V": [-39.8, -31.6, -25.8], "PBE0-D3(BJ)": [-38.0, -30.1, -24.5], "r²SCAN-D4": [-39.4, -31.3, -25.6], "ωB97M(2)": [-39.8, -31.6, -25.8], "CCSD(T)": [-40.2, -31.9, -26.1]}}}}, "simulated_growth": {"about": "Simulated every 25 °C. Growth is the metal's atoms a nm² in the last cycle, and counts from 0.15. It's unlimited, as in chemical vapour deposition, if it's over 30 or if a dose of the precursor by itself still deposits over a quarter as much after 200 to 1,900 s of it, on the shared steps, which lack any traps or routes that this cycle's add. That deposit may then still be changing, by tenfold or more. What one reactant deposits otherwise is named at about that share, and etching is a net loss of the metal. Such rates assume an endless supply of gas. Self-limited growth needn't be saturated, since the cycle may clear the residues that stop a reactant by itself. A window is where growth is self-limited, the metal's share of the deposit is within 9 at.% of the film's, the precursor doesn't go on depositing with its residues, and no foreign solid is named. One is named only if it's favoured at the end of every dose (in unlimited growth, of the precursor's), among the elements and the incomplete set of compounds, nearly all binary, that were calculated. The face also has to hold over one atom a nm² of each of its foreign elements, even if only in whole ligands, so a solid may be favoured within a window too. Of several, the one that gains most for each of its atoms is named, though another may be more stable. Where the cycles swing, and no solid passes that test in all of them, one that passes it in over half of them is named. All four functionals put every checked deposition from a halide, a carbonyl or RuO4 too far uphill, by about half of its enthalpy's mean size, so a lack of growth, or etching, may be false even where they agree.", "doubt": "For this halide the functionals may err downhill. rev-vdW-DF2's enthalpy of 1/2 [CoCl2]2(g) → Co(s) + Cl2(g) at 25 °C is 0.99 eV, 40% under ωB97M-V's 1.66 (which uses the metal's measured sublimation), and optB88-vdW's is near it. So their growth, above all by the precursor alone, may be false or begin too cold. Any metal from the precursor by itself grows at this compound face's rates, though it would soon cover the face, so such growth may be false. In rev-vdW-DF2 CoCl2's dose is over 10,000 times its vapour pressure at 50 to 225 °C, so it would probably just condense there. The model doesn't let it, so any growth there may be false. In rev-vdW-DF2 at 50 to 400 °C a dose converts or removes nearly all of the main solid in the one layer within reach, so with a deeper reach it might go on.", "rev-vdW-DF2": {"outcomes": {"50 to 175 °C": "self-limited growth; a dose converts or removes nearly all of the main solid within reach, so the amounts may depend on that assumed depth", "200 to 275 °C": "unlimited growth, with solid CoCl2 favoured; a dose converts or removes nearly all of the main solid within reach, so the amounts may depend on that assumed depth", "300 to 650 °C": "unlimited growth; a dose converts or removes nearly all of the main solid within reach, so the amounts may depend on that assumed depth"}, "°C": [100, 150, 200, 250, 300, 350, 400], "Co in a cycle": [22, 25, 38, 50, 49, 52, 61], "Si in a cycle": [44, 49, 76, 100, 98, 100, 120], "Co from the precursor alone": [0.0058, 0, 0.02, 0.19, 1.2, 5.0, 14]}, "r²SCAN+rVV10": {"outcomes": {"50 to 225 °C": "self-limited growth; a dose converts or removes nearly all of the main solid within reach, so the amounts may depend on that assumed depth", "250 to 275 °C": "unlimited growth, with solid CoCl2 favoured; a dose converts or removes nearly all of the main solid within reach, so the amounts may depend on that assumed depth", "300 to 650 °C": "unlimited growth; a dose converts or removes nearly all of the main solid within reach, so the amounts may depend on that assumed depth"}, "°C": [100, 150, 200, 250, 300, 350, 400], "Co in a cycle": [15, 16, 21, 47, 52, 52, 49], "Si in a cycle": [31, 33, 42, 94, 100, 100, 98], "Co from the precursor alone": [0, 0.008, 0, 0, 0, 0, 0]}, "optB88-vdW": {"outcomes": {"50 to 125 °C": "self-limited growth; a dose converts or removes nearly all of the main solid within reach, so the amounts may depend on that assumed depth", "150 to 275 °C": "unlimited growth, with solid CoCl2 favoured; a dose converts or removes nearly all of the main solid within reach, so the amounts may depend on that assumed depth", "300 to 650 °C": "unlimited growth; a dose converts or removes nearly all of the main solid within reach, so the amounts may depend on that assumed depth"}, "°C": [100, 150, 200, 250, 300, 350, 400], "Co in a cycle": [23, 37, 52, 48, 47, 47, 47], "Si in a cycle": [46, 74, 100, 97, 94, 94, 93], "Co from the precursor alone": [0, 0, 0, 0.0095, 0.072, 0.36, 1.1]}, "RPBE": {"outcomes": {"50 to 650 °C": "self-limited growth; a dose converts or removes nearly all of the main solid within reach, so the amounts may depend on that assumed depth"}, "°C": [100, 150, 200, 250, 300, 350, 400], "Co in a cycle": [17, 18, 18, 22, 21, 22, 27], "Si in a cycle": [35, 36, 35, 44, 42, 44, 55], "Co from the precursor alone": [0, 0, 0, 0.024, 0, 0, 0]}, "rev-vdW-DF2, if every adsorbate crowds every other": {"50 to 125 °C": "no growth of CoSi2, with solid CoCl2 favoured", "150 to 175 °C": "no growth of CoSi2", "200 to 350 °C": "self-limited growth; a dose converts or removes nearly all of the main solid within reach, so the amounts may depend on that assumed depth", "375 to 650 °C": "unlimited growth; a dose converts or removes nearly all of the main solid within reach, so the amounts may depend on that assumed depth"}, "rev-vdW-DF2, if a metal atom can join or leave the film with one halogen, as at a kink": {"50 to 175 °C": "self-limited growth; a dose converts or removes nearly all of the main solid within reach, so the amounts may depend on that assumed depth", "200 to 275 °C": "unlimited growth, with solid CoCl2 favoured; a dose converts or removes nearly all of the main solid within reach, so the amounts may depend on that assumed depth", "300 to 650 °C": "unlimited growth; a dose converts or removes nearly all of the main solid within reach, so the amounts may depend on that assumed depth"}}, "one_simulated_cycle": {"about": "Cycle 7 of rev-vdW-DF2's simulation at 125 °C, on each nm². Only the largest amounts are given.", "doses": [{"dose": "CoCl2", "gases_given_off_less_taken_up": {"SiCl4(g)": 11, "[CoCl2]2(g)": -10, "CoCl2(g)": -3.1, "SiCl2(g)": 0.19}, "left_after_its_purge": {"Cl*": 8.9, "Co*": 5.0, "CoCl*": 0.52}, "change_in_solids": {"Co2Si(s)": 12, "CoSi2(s)": -5.0, "Co(s)": 0.51}}, {"dose": "SiH4", "gases_given_off_less_taken_up": {"H2(g)": 120, "SiH4(g)": -59, "SiCl2(g)": 0.99}, "left_after_its_purge": {"Si*": 13, "Cl*": 6.1, "Co*": 2.0, "SiCl*": 1.4}, "change_in_solids": {"CoSi2(s)": 28, "Co2Si(s)": -12, "Co(s)": -0.51}}, {"dose": "H2", "gases_given_off_less_taken_up": {"HCl(g)": 0.2, "H2(g)": -0.1}, "left_after_its_purge": {"Si*": 12, "Cl*": 5.6, "Co*": 1.7, "SiCl*": 1.6}, "change_in_solids": {"CoSi2(s)": 0.38}}]}, "simulated_window_up_to_400_°C": {"rev-vdW-DF2": "50 to 175 °C", "r²SCAN+rVV10": "50 to 225 °C", "optB88-vdW": "50 to 125 °C", "RPBE": "50 to 400 °C", "agreement": "All have one, and share 50 to 125 °C.", "rev-vdW-DF2, if every adsorbate crowds every other": "200 to 350 °C", "rev-vdW-DF2, if a metal atom can join or leave the film with one halogen, as at a kink": "50 to 175 °C", "caveat": "Within rev-vdW-DF2's window, a long dose of the precursor by itself favours solid CoCl2. So it would condense at this pressure.", "solids_within_a_cycle": "At 125 °C rev-vdW-DF2 favours solid CoCl2 after CoCl2, by 0.15 eV an atom. The model keeps such atoms on top, for another dose to remove, so a real film may be less pure, or that solid."}}